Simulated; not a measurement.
{"material": "amorphous Ta₂O₅", "defect": "interstitial Cu", "method": "These results are calculated by density functional theory, in the hybrid HSE06 unless a key names another functional. The film is modelled by 6 periodic cells, with no surface, which were chosen from 8 for a low energy and a wide gap. First the learned potential PET-MAD-S 1.6 quenched them from the melt at about 70 K/ps, with springs to keep hot anions from pairing. r²SCAN then aged each by keeping whichever of over 100 local disturbances lowered it, and r²SCAN+rVV10 relaxed it to zero stress. Plain r²SCAN then relaxed its atoms once more. Each site is a random hollow of a cell. The film only relaxes about the defect, and isn't melted or annealed with it, so an impurity that was there during growth may be bonded otherwise. The search can move the defect by a bond or more, and to another place at each charge. Our plane-wave PAW DFT code relaxed each charge at fixed volume and spin, first in r²SCAN (500 eV) from distorted starts and from the neighbouring charges' structures, and then in HSE06 (450 eV) from the best of those, at Γ. Spin–orbit coupling and zero-point motion are left out. Charged cells have Kumagai and Oba's correction, and vertical levels that of Gake et al., both in our own code, with the film's dielectric constants from perturbation theory in r²SCAN, at Γ in one to three of its cells.", "known_error": "In our tests, mostly on vacancies, H and main-group guests in oxides and nitrides, a site's thermodynamic level in HSE06 moved by 0.05 eV in VASP at the same structures (root mean square), by 0.2 in a cell four times as large, and by 0.2 with 60% more starts, which moved a mean of six sites by 0.1. Most hardly moved, and a few by 1 eV or more. Those starts moved HSE06's vertical levels by 0.4 eV, and formation energies in both HSE06 and r²SCAN by 0.2, apart from two sites in Si₃N₄. Where we compared them, HSE06's gaps of such cells lay from about 1.5 eV under measured ones (SiO₂ and AlN) to about 1 over (Nb₂O₅), so whether a level near an edge is in a real film's gap isn't settled.", "check_against_measurements": "In HSE06, eleven vertical levels in amorphous oxides were 0.9 eV from measured absorption, photoemission and detrapping energies (root mean square), which misses our bar of 0.6, though an absorption also has the attraction that these leave out. The error in a change was 1.2 eV, against 2.1 for predicting none. HSE06's thermodynamic levels in two silicate glasses failed against redox potentials in melts: under 80% of pairs were in order, and changes were worse than predicting none. A melt compensates each charge and these cells don't, and the errors follow the defect's charge, by about 1 eV for each unit.", "definitions": "A level is the Fermi level at which two relaxed charges are equal in energy, whatever barrier lies between them. A vertical level keeps the atoms of its first charge, and has no attraction between electron and hole. Each method's edges are its own highest filled and lowest empty levels of the same cell with nothing added. They can be tail states, and they and the film's own traps can lie on the miscoordinated atoms that a fast quench leaves. U is the level at which a charge gains an electron less that at which it loses one. It is given only at sites where every carrier is on or beside the defect, and the spin on the Cu changes in both steps with no bond between anions made or broken, so its mean needn't be the difference of the mean levels. A carrier counts as spread if under about half of it lies in a sphere of 15 atoms' volume. So small a cell can't hold a shallow, hydrogen-like state. A state with no unpaired electron is spin-restricted. Each method has its own state of each charge, which is the lowest that it found, except that one with a spread carrier has to be 0.7 eV lower to count, and one with a carrier trapped elsewhere 0.5 eV. Charges that weren't tried can be lower, as the film itself can trap further carriers. A bond is any contact within 0.45 Å of the covalent radii's sum that no third atom bridges at over 80°. Formation energies have the Fermi level at the method's own valence edge, and exchange atoms with fcc Cu. They leave out what the glass itself gained, where undoing the defect shows a gain. If the Cu held all the change, its formal valence would be the charge. An atom's spin or share is that in its Voronoi cell.", "charges_tried": ["+3", "+2", "+1", "0", "−1"], "site": "5 of 6", "place_angstrom": [0.91, 3.79, 2.16], "the_host_cells_atoms_by_number_of_bonds_in_r2scan": {"O": {"2": 46, "3": 28, "4": 1}, "Ta": {"5": 4, "6": 22, "7": 4}}, "structure_before_relaxing_made_from_the_r2scan_host": {"lattice_angstrom": [[11.188, -0.169, 0.145], [-0.169, 11.082, -0.002], [0.145, -0.003, 11.201]], "positions_angstrom": {"O1": [6.1, 0.51, 3.44], "O2": [3.11, 2.19, 7.35], "O3": [4.38, 4.87, 0.02], "O4": [6.13, 5.09, 5.58], "O5": [0.82, 10.47, 2.0], "O6": [4.6, 9.61, 4.82], "O7": [9.09, 10.78, 1.97], "O8": [0.57, 0.98, 8.39], "O9": [0.73, 4.13, 7.54], "O10": [9.71, 7.68, 3.4], "O11": [3.5, 2.63, 1.59], "O12": [9.59, 8.35, 9.29], "O13": [4.01, 9.97, 1.25], "O14": [8.76, 10.92, 9.41], "O15": [4.6, 9.09, 10.07], "O16": [3.33, 5.51, 2.93], "O17": [3.1, 0.1, 9.02], "O18": [5.71, 1.5, 1.23], "O19": [4.59, 2.23, 10.13], "O20": [6.05, 4.83, 8.09], "O21": [6.39, 0.8, 9.21], "O22": [9.71, 0.14, 6.88], "O23": [9.81, 6.3, 5.38], "O24": [10.11, 3.0, 6.06], "O25": [3.86, 6.84, 5.2], "O26": [0.37, 4.98, 4.87], "O27": [10.15, 3.55, 3.37], "O28": [6.95, 10.17, 12.5], "O29": [2.79, 3.98, 9.33], "O30": [-0.03, 6.55, 7.56], "O31": [8.14, 2.35, 8.05], "O32": [9.14, 8.61, 0.85], "O33": [0.93, 9.66, 8.52], "O34": [7.57, 3.11, 5.21], "O35": [7.09, 9.66, 7.77], "O36": [0.01, 6.6, 10.35], "O37": [0.49, 1.55, 3.14], "O38": [0.89, 6.17, 2.88], "O39": [8.79, 1.08, 3.94], "O40": [1.52, 7.44, 5.15], "O41": [5.89, 5.18, 2.36], "O42": [2.36, 9.25, 3.44], "O43": [8.45, 7.59, 7.0], "O44": [1.82, 1.86, 10.88], "O45": [2.09, 7.64, 9.39], "O46": [1.74, 10.23, 5.74], "O47": [2.69, 7.3, 1.06], "O48": [7.92, 6.28, 9.79], "O49": [4.79, 10.83, 7.16], "O50": [7.19, 0.45, 6.14], "O51": [6.9, 3.79, 10.48], "O52": [0.43, 8.21, 1.3], "O53": [1.65, 4.66, 0.56], "O54": [2.71, 4.32, 5.5], "O55": [5.72, 6.98, 11.16], "O56": [10.16, 5.57, 1.59], "O57": [7.99, 1.14, 0.3], "O58": [3.09, 0.8, 3.71], "O59": [7.5, 2.82, 2.52], "O60": [0.53, 1.07, 5.44], "O61": [8.24, 5.35, 3.58], "O62": [7.25, 9.03, 10.39], "O63": [5.06, 3.07, 3.88], "O64": [3.33, 8.65, 7.23], "O65": [7.87, 9.23, 5.02], "O66": [10.68, -0.37, -0.19], "O67": [5.18, 7.85, 2.11], "O68": [5.91, 7.12, 8.54], "O69": [3.61, 5.64, 7.52], "O70": [5.64, 2.48, 7.24], "O71": [10.62, 9.77, 4.23], "O72": [2.04, 9.85, 10.88], "O73": [10.64, 8.9, 6.71], "O74": [8.71, 4.79, 7.34], "O75": [5.92, 7.94, 6.22], "Ta76": [8.67, 10.23, 11.2], "Ta77": [4.54, 1.67, 2.87], "Ta78": [6.48, 2.0, 10.72], "Ta79": [6.83, 4.14, 3.71], "Ta80": [2.9, 3.38, -0.1], "Ta81": [3.0, 8.69, 5.35], "Ta82": [2.57, 3.99, 7.44], "Ta83": [1.21, 0.3, 10.06], "Ta84": [7.77, 7.99, 8.67], "Ta85": [10.18, 5.46, 3.55], "Ta86": [0.65, 6.26, 0.85], "Ta87": [8.11, 0.46, 7.83], "Ta88": [3.06, 9.19, 9.05], "Ta89": [5.53, 8.94, 0.55], "Ta90": [11.35, 10.69, 7.07], "Ta91": [5.21, 6.3, 6.72], "Ta92": [6.24, 5.57, 9.9], "Ta93": [4.51, 6.12, 1.58], "Ta94": [7.18, 3.6, 6.96], "Ta95": [10.26, 9.18, 2.29], "Ta96": [4.57, 1.22, 8.19], "Ta97": [10.3, 2.02, 4.45], "Ta98": [7.61, 0.88, 2.38], "Ta99": [10.47, 4.8, 6.7], "Ta100": [0.14, 7.77, 8.89], "Ta101": [9.44, 8.26, 5.37], "Ta102": [1.36, 0.01, 3.9], "Ta103": [2.2, 5.79, 4.43], "Ta104": [6.16, 9.85, 5.91], "Ta105": [2.3, 9.15, 1.49], "Cu106": [0.91, 3.79, 2.16]}}, "gap_in_hse06_ev": 4.89, "gap_in_r2scan_ev": 3.77, "levels": [{"charges": "+3/+2", "above_valence_edge_in_hse06_ev": 0.44, "below_conduction_edge_in_hse06_ev": 4.45, "above_valence_edge_in_r2scan_ev": 0.24}, {"charges": "+2/+1", "above_valence_edge_in_hse06_ev": 2.5, "below_conduction_edge_in_hse06_ev": 2.39, "above_valence_edge_in_r2scan_ev": 1.64}, {"charges": "+1/0", "above_valence_edge_in_hse06_ev": 4.37, "below_conduction_edge_in_hse06_ev": 0.52, "above_valence_edge_in_r2scan_ev": 3.55, "notes_on_hse06": ["Here a carrier lies mainly on the film's atoms beyond the defect's first neighbours at charge 0, in a trap that the film has anyway or that the defect made."]}, {"charges": "0/−1", "above_valence_edge_in_hse06_ev": 4.67, "below_conduction_edge_in_hse06_ev": 0.22, "above_valence_edge_in_r2scan_ev": 3.83, "notes_on_hse06": ["Here a carrier lies mainly on the film's atoms beyond the defect's first neighbours at charge 0 and −1, in a trap that the film has anyway or that the defect made."]}], "vertical_levels": [{"from_charge": "+3", "to_charge": "+2", "above_valence_edge_in_hse06_ev": 1.69, "below_conduction_edge_in_hse06_ev": 3.2}, {"from_charge": "+2", "to_charge": "+1", "above_valence_edge_in_hse06_ev": 3.95, "below_conduction_edge_in_hse06_ev": 0.94}, {"from_charge": "+1", "to_charge": "+2", "above_valence_edge_in_hse06_ev": 0.95, "below_conduction_edge_in_hse06_ev": 3.94}], "u_by_charge_in_hse06_ev": {"+2": 2.06}, "states_in_hse06": [{"charge": "+3", "unpaired_electrons": 0, "carriers": "on or beside the defect", "lowest_of_the_charges_tried_at_fermi_levels": "below 0.44 eV", "formation_energy_in_r2scan_ev": -3.6, "correction_included_in_hse06_ev": 1.15, "bonds_of_the_added_Cu": "O at 1.78, O at 1.84, O at 1.84, O at 1.87 Å", "other_minima": [{"uncorrected_energy_over_this_in_hse06_ev": -0.3, "unpaired_electrons": 2, "carriers": "some trapped elsewhere in the film"}], "unpaired_electrons_tried_in_either_method": [0, 2], "starts": {"HSE06": 2, "r²SCAN": 16}, "largest_force_ev_per_angstrom": 0.024, "relaxed_positions_of_atoms_that_moved_over_0.15_angstrom": {"O1": [6.01, 0.58, 3.32], "O2": [3.01, 2.32, 7.53], "O3": [4.18, 4.71, 0.35], "O11": [2.91, 2.59, 1.76], "O14": [8.62, 11.0, 9.5], "O18": [5.22, 1.68, 1.04], "O19": [4.47, 2.41, 9.97], "O21": [6.25, 0.87, 9.23], "O24": [10.02, 3.12, 5.83], "O27": [10.76, 3.47, 3.08], "O29": [2.42, 4.24, 9.52], "O34": [7.38, 2.97, 5.19], "O37": [0.77, 1.64, 3.11], "O39": [8.89, 1.19, 3.86], "O41": [6.03, 5.31, 2.49], "O48": [8.12, 6.32, 9.73], "O53": [1.41, 4.38, 0.87], "O54": [2.58, 4.38, 5.62], "O55": [5.74, 6.82, 11.18], "O57": [7.8, 1.17, 0.39], "O59": [7.34, 2.74, 2.43], "O60": [0.45, 1.0, 5.33], "O61": [8.54, 4.83, 3.65], "Ta82": [2.46, 4.09, 7.55], "Ta85": [10.24, 5.63, 3.58], "Ta92": [6.48, 5.63, 9.87], "Cu106": [1.17, 3.08, 2.15]}}, {"charge": "+2", "unpaired_electrons": 1, "carriers": "on or beside the defect", "lowest_of_the_charges_tried_at_fermi_levels": "above 0.44 eV and below 2.50 eV", "formation_energy_in_r2scan_ev": -3.36, "correction_included_in_hse06_ev": 0.64, "bonds_of_the_added_Cu": "O at 1.87, O at 1.94, O at 2.01, O at 2.04 Å", "atoms_with_most_spin": [{"atom": "Cu106", "spin": 0.74}], "unpaired_electrons_tried_in_either_method": [1], "starts": {"HSE06": 1, "r²SCAN": 11}, "largest_force_ev_per_angstrom": 0.021, "relaxed_positions_of_atoms_that_moved_over_0.15_angstrom": {"O2": [3.05, 2.29, 7.49], "O3": [4.24, 4.76, 0.25], "O11": [3.08, 2.58, 1.71], "O18": [5.42, 1.59, 1.09], "O19": [4.51, 2.36, 10.04], "O24": [10.03, 3.1, 5.87], "O27": [10.65, 3.51, 3.18], "O29": [2.51, 4.18, 9.45], "O34": [7.41, 3.0, 5.21], "O37": [0.66, 1.56, 3.08], "O41": [5.99, 5.28, 2.45], "O48": [8.07, 6.3, 9.74], "O53": [1.48, 4.45, 0.77], "O61": [8.43, 4.99, 3.66], "Ta92": [6.43, 5.61, 9.89], "Cu106": [1.15, 3.06, 2.08]}}, {"charge": "+1", "unpaired_electrons": 0, "carriers": "on or beside the defect", "lowest_of_the_charges_tried_at_fermi_levels": "above 2.50 eV and below 4.37 eV", "formation_energy_in_r2scan_ev": -1.72, "correction_included_in_hse06_ev": 0.25, "bonds_of_the_added_Cu": "O at 1.85, O at 1.88 Å", "other_minima": [{"uncorrected_energy_over_this_in_hse06_ev": 0.14, "unpaired_electrons": 0}], "unpaired_electrons_tried_in_either_method": [0, 2], "starts": {"HSE06": 3, "r²SCAN": 13}, "largest_force_ev_per_angstrom": 0.022, "relaxed_positions_of_atoms_that_moved_over_0.15_angstrom": {"Cu106": [0.89, 1.9, 1.37]}}, {"charge": "0", "unpaired_electrons": 1, "carriers": "some trapped elsewhere in the film", "lowest_of_the_charges_tried_at_fermi_levels": "above 4.37 eV and below 4.67 eV", "formation_energy_in_r2scan_ev": 1.83, "bonds_of_the_added_Cu": "O at 1.84, O at 1.88 Å", "atoms_with_most_spin": [{"atom": "Ta99", "spin": 0.32, "from_the_added_atom_angstrom": 6.2, "bonds": "O at 1.89, O at 1.99, O at 1.99, O at 2.02, O at 2.03, O at 2.07 Å"}, {"atom": "Ta85", "spin": 0.28, "from_the_added_atom_angstrom": 4.7, "bonds": "O at 1.95, O at 1.95, O at 2.02, O at 2.03, O at 2.07, O at 2.08, O at 2.37 Å"}], "other_minima": [{"uncorrected_energy_over_this_in_hse06_ev": 0.2, "unpaired_electrons": 1}, {"uncorrected_energy_over_this_in_hse06_ev": 0.34, "unpaired_electrons": 1}], "unpaired_electrons_tried_in_either_method": [1], "starts": {"HSE06": 4, "r²SCAN": 19}, "largest_force_ev_per_angstrom": 0.019, "relaxed_positions_of_atoms_that_moved_over_0.15_angstrom": {"O23": [9.95, 6.43, 5.41], "O56": [10.15, 5.43, 1.66], "O61": [8.26, 5.3, 3.73], "Ta85": [10.21, 5.41, 3.69], "Cu106": [0.91, 1.88, 1.38]}}, {"charge": "−1", "unpaired_electrons": 0, "carriers": "some trapped elsewhere in the film", "lowest_of_the_charges_tried_at_fermi_levels": "above 4.67 eV", "formation_energy_in_r2scan_ev": 5.66, "correction_included_in_hse06_ev": -0.08, "bonds_of_the_added_Cu": "O at 1.85, O at 1.89 Å", "trapped_pairs": [{"what": "a pair of electrons", "mainly_on": [{"atom": "Ta99", "share": 0.3, "from_the_added_atom_angstrom": 6.2, "bonds": "O at 1.91, O at 2.00, O at 2.04, O at 2.05, O at 2.07, O at 2.08 Å"}, {"atom": "Ta85", "share": 0.26, "from_the_added_atom_angstrom": 4.7, "bonds": "O at 1.97, O at 1.99, O at 1.99, O at 2.07, O at 2.10, O at 2.15, O at 2.39 Å"}]}], "other_minima": [{"uncorrected_energy_over_this_in_hse06_ev": 0.44, "unpaired_electrons": 0, "carriers": "some spread over the cell"}], "unpaired_electrons_tried_in_either_method": [0], "starts": {"HSE06": 3, "r²SCAN": 19}, "largest_force_ev_per_angstrom": 0.032, "relaxed_positions_of_atoms_that_moved_over_0.15_angstrom": {"O9": [0.81, 4.11, 7.35], "O23": [10.04, 6.52, 5.48], "O24": [10.05, 2.87, 6.13], "O26": [0.58, 4.97, 4.93], "O27": [10.25, 3.45, 3.45], "O34": [7.45, 3.02, 5.2], "O47": [2.87, 7.36, 1.09], "O54": [2.92, 4.33, 5.46], "O56": [10.08, 5.36, 1.69], "O61": [8.26, 5.29, 3.83], "Ta85": [10.23, 5.41, 3.83], "Ta86": [0.47, 6.13, 0.95], "Ta99": [10.38, 4.79, 6.57], "Cu106": [0.92, 1.88, 1.39]}}]}